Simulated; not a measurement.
{"title": "Selective deposition: binding and first reactions of pyridine on Si(100)-(2×1), with one H on each dimer atom", "notation": "A star marks what is bound to the surface. py is pyridine.", "series": [{"series": "Selective deposition: pyridine on each surface", "what_changes": "the surface"}, {"series": "Selective deposition: each inhibitor on Si(100)-(2×1), with one H on each dimer atom", "what_changes": "the inhibitor"}], "method": {"slab": "The slab was cut from the bulk crystal, with 7 atomic layers and an H-capped back. The lowest 2 layers and their H are held. For this record DFT relaxed all but the 32 held atoms of the slab's 80 (Si₅₆H₂₄), in a periodic cell of 10.87 by 10.87 Å at 90° (1.18 nm²) that is 30 Å high.", "dft": "Plane-wave PAW DFT, with a cutoff of 510 eV (around which the plane waves fade out), a 2×2 mesh of k-points shifted from Γ by 0.5 and 0.5 of a step, Gaussian smearing of 0.01 eV and a dipole correction. Each gas is one molecule in a box, at the same cutoff. Structures were converged on r²SCAN+rVV10's own forces, to 0.03 eV/Å unless a doubt says otherwise, by our optimiser, in which a learned potential only chooses the next point. Each energy is then a single point with a search for lower electronic states, magnetic ones included. The values in HSE06-D3(BJ), optB88-vdW, rev-vdW-DF2 and ωB97M-V are such single points on r²SCAN+rVV10's structures, and not those methods' own minima or saddles. ωB97M-V was run only where r²SCAN+rVV10 gives the slab a gap of over 1.2 eV in all the states concerned.", "search_for_poses": "Poses of the whole molecule were proposed by the learned potential PET-MAD-S 1.6.0 and another learned potential, from 240 starts and by brief heating. DFT relaxed 6 of the lowest. The bound state is the lowest that stayed whole, of those and of the reactions' own starts, and a lower one may exist.", "search_for_reactions": "The sorts of reaction were chosen by rule, from the molecule's groups and the face's sites. Each was searched with the potential PET-MAD (PET-MAD-S 1.6, learned from r²SCAN without spin), with D3(BJ) added, from many docked starts at a few sites of each kind and from the lowest poses, by climbing from half-made bonds and by driving them. DFT followed the likeliest paths of the likeliest sorts, going by their tops and by how firmly their products are held. A product is its own path's, and a lower one may lie at another site. A saddle has a negative curvature in DFT, and was followed down on both sides. No barrier was searched for between the gas, the bound state and a path's own start. A lower path, or another reaction altogether, may exist.", "warnings": "The optimiser's points go through the program's interface for dynamics, which can warn of a trajectory's energy whenever the search jumps to an unrelated structure. A real change of electronic state at a given structure shows against its single point, and is then listed as a doubt.", "states": "All of these are r²SCAN+rVV10's, unless a key names another method. An atom's number is its place in the cell, and a bonded neighbour is any atom within about 1.3 times the sum of the covalent radii, which at a saddle can be a mere contact. Energies count from the surface before the step, with any arriving gas far away. An imaginary wavenumber is from DFT's curvature along a direction that the optimiser's model gave, so its size is a lower limit. Bader's charges are left out where their basins were doubtful, and on a slab with covalent bonds between like atoms, where their signs can mislead. Löwdin's are on another scale, and are too positive by the electrons that their orbitals miss, as their mean shows. A slab's gap and edges are those of the whole thin slab at its k-points, surface states and underside included, so they aren't the material's own. Those points omit Γ, so they can overstate even the slab's gap, and serve only to compare states. Where a molecule has no bound empty level, its LUMO is a state of its box. The dipole is the whole cell's, and is positive where its positive end is on top. Lists of vibrations hold the other atoms still, and so can give a smaller imaginary one. Positions are those of the molecule and the atoms that hold it, with the vacuum along +z."}, "known_errors": ["This method's transition states missed our check against measurements: r²SCAN+rVV10 put 18 of 19, mostly of small molecules on silicon and metals, lower against the gas than experiments do, and was off by 0.38 eV on average (76% of their mean size, or 3.7 decades in a rate at 250 °C), and rev-vdW-DF2 by 0.30 eV (59%). A second check judged r²SCAN+rVV10's mean errors by pass marks that we fixed beforehand. Its measurements are mostly of small molecules, and its desorptions mostly of weakly bound ones, near 200 K. The 55 free-energy barriers to desorption from metals were 22% off, mostly too high, which passes, but is no better than guessing one value for all (rev-vdW-DF2 was 30% off, mostly too low, and misses). Without Au and Ag r²SCAN+rVV10's error is 32%, which would miss. The 31 on bare oxides and graphite were 18% off, which passes (rev-vdW-DF2 was 29% off, and misses). The 20 prefactors of desorption were 1.5 decades off, mostly too high, which only just passes, but is no better than guessing one value for all. The 16 free-energy barriers to a first reaction on metals were 26% off, mostly too low, which misses (rev-vdW-DF2 was 26% off, mostly too low, and misses). The 14 free-energy barriers to a layer's decomposition on metals were 51% off, mostly too high, which misses, and is no better than guessing one value for all (rev-vdW-DF2 was 50% off, and misses). The worst was four times too high, in a perfect layer that left its fragments no free site, and 3 more layers gave no value. The 10 chances that a precursor reacts at a collision were 4.2 decades off, too high in 8, which misses, and is no better than guessing one value for all (rev-vdW-DF2 was 4.0 decades off, too high in 8, and misses). About half of those references are our estimates from the dose that saturates a face, whereas the calculation is for its best site. The 12 chances that H₂ or CH₄ reacts at a collision with a metal were 1.6 decades off, too high in 12, which passes (rev-vdW-DF2 was 1.0 decades off, too high in 10, and passes). The 43 full layers' densities were 27% off, which misses. On metals the outcome was right for 42 of 43 molecules that react on heating, and 18 of 27 that leave whole, which misses. Another 5 of its slowest cases hadn't ended. No rate was checked for a precursor of Mo, Ru or Hf, on a native oxide, or for any precursor on a layer.", "In r²SCAN+rVV10, 39 bound states moved by 0.02 eV on average (1% of the binding), and by 0.2 eV at most. The tops of 34 fastest reactions moved by 0.11 eV (11% of the barrier): four were lower by 0.1 to 0.5 eV, and three were higher, the worst by 0.8 and 1.2 eV. Once a slower reaction's top fell by 0.5 eV, which made it the fastest. Both searches share their potentials and their rules for sites, so they can miss the same path.", "Outside the rates, energies are electronic ones, extrapolated to no smearing, with no zero-point, thermal or entropy terms and no spin–orbit coupling. They hold for this slab and coverage, and the slab's size wasn't varied for this case.", "The face is one ideal slab, without steps, defects or impurities other than any that its description names, and it carries one such molecule in each cell.", "These are calculated steps on ideal slabs, and no forecast of whether or where a film grows, even where the methods agree. A rule that we built on such steps called 22 of 50 published cases of selective deposition rightly (44%), where always saying “no selectivity” gets 25.", "Our H-terminated Si(100) is taken to keep all its H, but a dimer's loss of H₂ costs only 2.2 eV on average in r²SCAN+rVV10. So a hot face has some bare dimers, whose reactions are left out, and can outweigh those that are given."], "doubts": ["This is the flat monohydride, whereas a wafer that was last cleaned in HF is rougher and richer in H."], "binding": {"value": {"quantity": "adsorption energy, which is negative where it binds. With its sign turned it's the barrier to desorption, if none lies in the way of adsorption", "eV": {"r²SCAN+rVV10": -0.3, "HSE06-D3(BJ)": -0.34, "optB88-vdW": -0.36, "rev-vdW-DF2": -0.28, "ωB97M-V": -0.36}, "agreement": "The slab's 5 methods with dispersion agree on the sign, and span 0.08 eV, or 27% of r²SCAN+rVV10's value."}, "relaxed_poses_above_the_lowest_in_r²SCAN+rVV10_eV": "0.00, 0.00, 0.03, 0.03, 0.03, 0.20 (it reacted). These are the relaxations' own energies, before any search for a lower magnetic state.", "held_by": "no bond or hydrogen bond, going by distances", "shortest_distances_Å": {"its N to the face's Si": 3.54}, "states": {"the surface alone": {"bonded_neighbours_Å": {"Si49": "H73 1.49, Si41 2.36, Si48 2.36, Si52 2.41", "Si50": "H74 1.49, Si42 2.36, Si41 2.36, Si53 2.41"}, "loewdin_charges_e": {"Si49": 0.15, "Si50": 0.15, "mean of all atoms": 0.04}, "gap_eV": {"r²SCAN+rVV10": 1.69, "HSE06-D3(BJ)": 2.12}, "band_edges_from_the_vacuum_eV": {"r²SCAN+rVV10": {"highest_filled": -5.24, "lowest_empty": -3.56}, "HSE06-D3(BJ)": {"highest_filled": -5.49, "lowest_empty": -3.37}}, "dipole_e_Å": 0.04}, "the free molecule": {"bonded_neighbours_Å": {"N84": "C83 1.33, C85 1.33"}, "loewdin_charges_e": {"N84": -0.24, "mean of all atoms": 0.05}, "homo_lumo_gap_eV": {"r²SCAN+rVV10": 4.56, "HSE06-D3(BJ)": 5.78}}, "the bound molecule": {"bonded_neighbours_Å": {"Si49": "H73 1.49, Si48 2.35, Si41 2.36, Si52 2.40", "Si50": "H74 1.49, Si42 2.35, Si41 2.36, Si53 2.40", "N84": "C85 1.33, C83 1.33"}, "loewdin_charges_e": {"Si49": 0.17, "Si50": 0.16, "N84": -0.24, "mean of all atoms": 0.04}, "gap_eV": {"r²SCAN+rVV10": 1.69, "HSE06-D3(BJ)": 2.12}, "dipole_e_Å": 0.56}}, "vibrations": {"method": "r²SCAN+rVV10, harmonic, with imaginary wavenumbers written as negative", "moving_atoms": "C5H5N", "zero_point_energy_less_the_reactants_eV": 0.02, "wavenumbers_per_cm": [3187, 3178, 3162, 3139, 3137, 1621, 1613, 1513, 1470, 1385, 1314, 1243, 1171, 1094, 1082, 1052, 1017, 1012, 1001, 960, 895, 768, 716, 667, 615, 418, 383, 73, 72, 68, 50, 22, 14]}, "positions_Å": "Si41 4.15 6.72 13.75; Si42 6.87 9.44 13.71; Si48 1.44 4.00 13.71; Si49 3.21 4.92 14.95; Si50 5.96 7.66 14.95; Si52 4.92 3.22 14.95; Si53 7.66 5.96 14.95; H73 2.77 5.27 16.33; H74 5.60 8.10 16.33; C81 5.44 5.50 20.46; C82 6.28 4.64 19.76; C83 6.23 4.65 18.37; N84 5.42 5.44 17.67; C85 4.62 6.26 18.35; C86 4.59 6.32 19.74; H87 5.45 5.52 21.54; H88 6.96 3.97 20.28; H89 6.88 3.99 17.80; H90 3.97 6.90 17.76; H91 3.92 7.01 20.24"}, "reactions": [{"sort": "a reaction in which the face's Si–Si bond parts", "equation": "pyridine → C₅H₅N*, with new covalent bonds", "reacting_bonds": {"where_the_path's_search_began": "as in a pose that reacted while it was relaxed", "bonds_to_form": ["C85–Si49", "N84–Si52"], "bonds_to_break": ["Si49–Si52"]}, "outcome": "One saddle was found on the path.", "values": [{"quantity": "barrier, from the bound molecule to the highest saddle", "eV": {"r²SCAN+rVV10": 0.91, "HSE06-D3(BJ)": 0.87, "optB88-vdW": 0.81, "rev-vdW-DF2": 0.81}, "agreement": "The slab's 4 methods with dispersion span 0.10 eV, or 11% of r²SCAN+rVV10's value."}, {"quantity": "energy of the highest saddle, from the reactants apart", "eV": {"r²SCAN+rVV10": 0.61, "HSE06-D3(BJ)": 0.52, "optB88-vdW": 0.45, "rev-vdW-DF2": 0.53}, "agreement": "The slab's 4 methods with dispersion agree on the sign, and span 0.16 eV, or 26% of r²SCAN+rVV10's value."}, {"quantity": "reaction energy with all the products on the surface, from the reactants apart", "eV": {"r²SCAN+rVV10": -0.1, "HSE06-D3(BJ)": -0.2, "optB88-vdW": -0.19, "rev-vdW-DF2": -0.09}, "agreement": "The slab's 4 methods with dispersion agree on the sign, and span 0.11 eV, about a value near zero."}], "notes": ["Where two minima follow each other on the path, the saddle between them wasn't located. They can differ in conformation or in bonding."], "states": [{"state": "the path's start", "is": "a minimum", "energy_eV": -0.26, "lengths_Å": {"C85–Si49": 4.05, "N84–Si52": 3.81, "Si49–Si52": 2.41}}, {"state": "intermediate 1", "is": "a minimum", "energy_eV": -0.27, "lengths_Å": {"C85–Si49": 4.92, "N84–Si52": 3.73, "Si49–Si52": 2.41}, "bonded_neighbours_Å": {"Si49": "H73 1.49, Si48 2.36, Si41 2.36, Si52 2.41", "Si52": "H76 1.49, Si43 2.36, Si44 2.36, Si49 2.41", "N84": "C83 1.33, C85 1.33", "C85": "H90 1.09, N84 1.33, C86 1.39"}, "loewdin_charges_e": {"Si49": 0.16, "Si52": 0.16, "N84": -0.24, "C85": 0.05, "mean of all atoms": 0.04}, "gap_eV": {"r²SCAN+rVV10": 1.69, "HSE06-D3(BJ)": 2.12}, "dipole_e_Å": 0.53}, {"state": "the saddle", "is": "a saddle", "energy_eV": 0.61, "lengths_Å": {"C85–Si49": 3.11, "N84–Si52": 1.87, "Si49–Si52": 3.46}, "angles_deg": {"Si52–Si49–C85": 51, "Si49–Si52–N84": 73}, "imaginary_wavenumber_per_cm": 79, "bonded_neighbours_Å": {"Si49": "H73 1.51, Si41 2.34, Si48 2.34", "Si52": "H76 1.50, N84 1.87, Si43 2.33, Si44 2.34", "N84": "C83 1.34, C85 1.35, Si52 1.87", "C85": "H90 1.08, N84 1.35, C86 1.39"}, "loewdin_charges_e": {"Si49": -0.2, "Si52": 0.47, "N84": -0.17, "C85": 0.05, "mean of all atoms": 0.04}, "gap_eV": {"r²SCAN+rVV10": 0.9, "HSE06-D3(BJ)": 1.37}, "dipole_e_Å": 0.93}, {"state": "the path's end", "is": "a minimum", "energy_eV": -0.1, "lengths_Å": {"C85–Si49": 1.99, "N84–Si52": 1.76, "Si49–Si52": 3.84}, "bonded_neighbours_Å": {"Si49": "H73 1.50, C85 1.99, Si48 2.35, Si41 2.37", "Si52": "H76 1.49, N84 1.76, Si44 2.36, Si43 2.36", "N84": "C83 1.38, C85 1.47, Si52 1.76", "C85": "H90 1.10, N84 1.47, C86 1.49, Si49 1.99"}, "loewdin_charges_e": {"Si49": 0.34, "Si52": 0.58, "N84": -0.37, "C85": -0.18, "mean of all atoms": 0.04}, "gap_eV": {"r²SCAN+rVV10": 1.1, "HSE06-D3(BJ)": 1.6}, "dipole_e_Å": 0.13}], "vibrations_at_its_top": {"method": "r²SCAN+rVV10, harmonic, with imaginary wavenumbers written as negative", "moving_atoms": "C5H7NSi2", "zero_point_energy_less_the_reactants_eV": 0.03, "wavenumbers_per_cm": [3221, 3211, 3203, 3184, 3176, 2092, 2035, 1631, 1581, 1511, 1460, 1377, 1333, 1224, 1175, 1099, 1083, 1073, 1028, 1010, 967, 906, 851, 814, 732, 695, 684, 673, 652, 614, 482, 437, 413, 403, 384, 323, 284, 249, 175, 158, 106, 86, 36, 34, -95]}, "positions_Å": {"the saddle": "Si41 4.08 6.70 13.76; Si43 3.98 1.38 13.71; Si44 6.76 4.17 13.70; Si48 1.46 4.08 13.77; Si49 3.15 5.02 15.10; Si52 5.58 2.56 14.93; H73 2.40 5.76 16.18; H76 6.64 1.54 15.23; C81 5.02 3.80 19.34; C82 6.29 3.72 18.77; C83 6.41 3.27 17.47; N84 5.33 2.94 16.75; C85 4.09 3.03 17.28; C86 3.92 3.42 18.60; H87 4.90 4.14 20.36; H88 7.18 4.01 19.31; H89 7.36 3.17 16.97; H90 3.27 2.70 16.66; H91 2.92 3.45 19.02", "the path's end": "Si41 4.14 6.70 13.78; Si43 4.01 1.42 13.76; Si44 6.78 4.12 13.71; Si48 1.36 4.05 13.69; Si49 2.72 5.34 15.10; Si52 5.51 2.69 15.08; H73 1.83 6.27 15.86; H76 6.48 1.75 15.71; C81 3.77 4.91 18.65; C82 5.18 4.96 18.33; C83 5.62 4.25 17.27; N84 4.78 3.60 16.40; C85 3.36 3.98 16.41; C86 2.91 4.38 17.77; H87 3.43 5.26 19.62; H88 5.89 5.43 19.00; H89 6.68 4.10 17.10; H90 2.79 3.10 16.09; H91 1.85 4.28 18.00"}}], "rates": {"about": "Rates are by transition-state theory, from each named method's energies on r²SCAN+rVV10's structures, with a value for each temperature. The spread is the range of the methods' logarithms. rev-vdW-DF2 and optB88-vdW are close kin, so their agreement shows little. Gases are ideal, with their translation, rigid rotation, symmetry number and spin. Calculated vibrations are r²SCAN+rVV10's harmonic ones, of the whole molecule and of the surface's light atoms that it engages. A small imaginary one counts as real, and any under 50 cm⁻¹ is raised to that. Every site is taken to cover 0.2 nm², to match the calculated one, to ignore its neighbours and to trap each molecule that strikes it while it's empty. Desorption follows from that by detailed balance. “At once” marks a constant over kT/h, about 10¹³ s⁻¹, where this theory fails and no spread is given. A reaction's rate is how fast an unreacted site is converted for good, if that were its only reaction. A product can fall back until its by-product leaves, or until a further step uses it up, which is assumed to take a second. Only the time that a site spends unreacted is counted, so a rate can exceed that step's. The rate includes the wait for a molecule, so it can't exceed the collisions, and methods that all reach that limit may still differ on the barrier. Tunnelling, other conformers and a weakly bound molecule's free gliding are left out, so the spread isn't the whole error. These are single steps on an ideal face, and not rates of growth.", "celsius": [150, 250, 350, 450], "gas_pressure_Pa": 10, "log10_collisions_with_a_site_per_second": [4.5, 4.4, 4.4, 4.3], "the_whole_molecule": {"vibrations": "calculated", "entropy_of_adsorption_J_per_mol_K_at_250_C_and_1_bar": -143, "desorption": {"log10_rate_constant_per_second": {"r²SCAN+rVV10": ["at once", "at once", "at once", "at once"], "rev-vdW-DF2": ["at once", "at once", "at once", "at once"], "optB88-vdW": [12.7, "at once", "at once", "at once"], "HSE06-D3(BJ)": [12.9, "at once", "at once", "at once"], "ωB97M-V": [12.7, "at once", "at once", "at once"]}}, "log10_share_of_sites_taken_if_it_did_not_react": {"r²SCAN+rVV10": [-9.0, -9.5, -9.8, -10.0], "rev-vdW-DF2": [-9.3, -9.7, -10.0, -10.2], "optB88-vdW": [-8.2, -8.9, -9.3, -9.5], "HSE06-D3(BJ)": [-8.5, -9.1, -9.4, -9.7], "ωB97M-V": [-8.2, -8.9, -9.3, -9.6], "spread": [1.1, 0.8, 0.7, 0.7]}}, "reactions": [{"equation": "pyridine → C₅H₅N*, with new covalent bonds", "note": "By r²SCAN+rVV10 at 150 °C its product mostly falls back, so its rate rests on the assumed further step, and would be higher if that is quicker.", "vibrations": "calculated", "over_its_transition_state_from_the_bound_molecule": {"log10_prefactor_per_second_at_250_C": 11.5, "arrhenius_activation_energy_eV_at_250_C": {"r²SCAN+rVV10": 0.91, "rev-vdW-DF2": 0.81, "optB88-vdW": 0.82, "HSE06-D3(BJ)": 0.87}, "log10_rate_constant_per_second": {"r²SCAN+rVV10": [0.7, 2.8, 4.2, 5.2], "rev-vdW-DF2": [1.9, 3.7, 5.0, 5.9], "optB88-vdW": [1.8, 3.7, 4.9, 5.8], "HSE06-D3(BJ)": [1.2, 3.2, 4.5, 5.5], "spread": [1.2, 0.9, 0.8, 0.7]}}, "log10_reverse_rate_constant_per_second": {"r²SCAN+rVV10": [4.6, 6.3, 7.4, 8.3], "rev-vdW-DF2": [5.7, 7.1, 8.1, 8.9], "optB88-vdW": [5.4, 6.9, 8.0, 8.7], "HSE06-D3(BJ)": [4.5, 6.2, 7.4, 8.2], "spread": [1.2, 0.9, 0.7, 0.7]}, "log10_rate_of_first_reaching_its_product_per_site_per_second": {"r²SCAN+rVV10": [-8.3, -6.7, -5.6, -4.8], "rev-vdW-DF2": [-7.4, -6.0, -5.0, -4.3], "optB88-vdW": [-6.4, -5.2, -4.3, -3.7], "HSE06-D3(BJ)": [-7.3, -5.9, -4.9, -4.2], "spread": [1.9, 1.5, 1.3, 1.1]}, "log10_rate_per_site_per_second": {"r²SCAN+rVV10": [-13.0, -13.1, -13.1, -13.1], "rev-vdW-DF2": [-13.1, -13.1, -13.1, -13.1], "optB88-vdW": [-11.8, -12.1, -12.3, -12.4], "HSE06-D3(BJ)": [-11.8, -12.1, -12.3, -12.4], "spread": [1.3, 1.0, 0.8, 0.7]}}]}, "run_times": ["placing of the adsorbate's starts, by geometry alone: 2 s on 4 vCPUs (Intel Xeon).", "relaxations with a learned potential, and not DFT, 2 runs (91 atoms): 2 to 29 s each on one shared H100.", "anneals by molecular dynamics, and relaxations with a learned potential, and not DFT, 2 runs (91 atoms): 30 to 50 s each on one shared H100.", "search for poses with the learned potential PET-MAD-S 1.6.0 and D3 (91 atoms): 697 s on 16 vCPUs (AMD EPYC).", "r²SCAN+rVV10 relaxation, with the learned potential PET-MAD choosing the steps, 10 runs (80 to 91 atoms): 30 to 163 s each on 16 vCPUs (AMD EPYC, Intel Xeon).", "r²SCAN+rVV10 single point, with a search for lower electronic states, 9 runs (80 to 91 atoms): 46 to 169 s each on 16 vCPUs (AMD EPYC, Intel Xeon).", "r²SCAN+rVV10 relaxation of a molecule in the DFT code, with the learned potential PET-MAD choosing the steps (11 atoms): 20 s on 8 vCPUs (AMD EPYC).", "r²SCAN+rVV10 single point of a molecule in the DFT code, with a search for lower electronic states (11 atoms): 25 s on 8 vCPUs (AMD EPYC).", "r²SCAN+rVV10 search for saddles and their ends in the DFT code, with the learned potential PET-MAD choosing the steps (91 atoms): 1,122 s on 32 vCPUs (Intel Xeon).", "rev-vdW-DF2 single point of a molecule in the DFT code, with a search for lower electronic states (11 atoms): 17 s on 8 vCPUs (AMD EPYC).", "optB88-vdW single point of a molecule in the DFT code, with a search for lower electronic states (11 atoms): 18 s on 8 vCPUs (AMD EPYC).", "HSE06-D3(BJ) single point of a molecule in the DFT code, with a search for lower electronic states (11 atoms): 16 s on 8 vCPUs (AMD EPYC).", "rev-vdW-DF2 single point, with a search for lower electronic states, 2 runs (80 to 91 atoms): 31 to 71 s each on 16 vCPUs (AMD EPYC, Intel Xeon).", "optB88-vdW single point, with a search for lower electronic states, 2 runs (80 to 91 atoms): 44 to 82 s each on 16 vCPUs (AMD EPYC).", "HSE06-D3(BJ) single point, with a search for lower electronic states (80 atoms): 17 s on one H200.", "rev-vdW-DF2 single points on 3 structures in the DFT code, with a search for lower electronic states (91 atoms): 172 s on 16 vCPUs (AMD EPYC).", "optB88-vdW single points on 3 structures in the DFT code, with a search for lower electronic states (91 atoms): 191 s on 16 vCPUs (AMD EPYC).", "HSE06-D3(BJ) single points on 3 structures in the DFT code, with a search for lower electronic states (91 atoms): 47 s on one H100.", "r²SCAN+rVV10 force constants by finite differences in the DFT code, 7 runs (80 to 91 atoms): 221 to 1,001 s each on 16 vCPUs (AMD EPYC, Intel Xeon).", "r²SCAN+rVV10 force constants by finite differences in the DFT code (11 atoms): 216 s on 8 vCPUs (AMD EPYC).", "ωB97M-V single point, with a search for lower electronic states (80 atoms): 43 s on one H200.", "ωB97M-V single point of a molecule in the DFT code, with a search for lower electronic states (11 atoms): 44 s on 8 vCPUs (AMD EPYC).", "HSE06-D3(BJ) single point, with a search for lower electronic states (91 atoms): 16 s on one H100.", "ωB97M-V single point, with a search for lower electronic states (91 atoms): 38 s on one H100."]}